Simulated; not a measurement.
{"formula": "CaVF4", "space_group": "C2/c", "property": "refractive index and optical absorption", "method": {"name": "r²SCAN+U by independent particles, moved to HSE06's gap, without excitons, local fields, phonons or spin–orbit coupling", "program": "dft", "known_error": "We have no test on magnets, and in our tests on 54 other crystals with direct gaps over 1.2 eV, it missed the refractive index measured below the gap by 3% on average."}, "notes": ["In a magnet one shift for all transitions is crude, and those within an ion's own shell, which colour many such crystals, are missing.", "The onsets share the error of HSE06's gap. In our tests on 44 magnetic insulators of 3d metals, HSE06 missed the measured gap, mostly an edge of absorption, by 0.7 eV on average, and was usually too wide.", "The remaining notes are on the crystal's structure and ground state.", "In our tests on five chlorides and bromides, the gap in r²SCAN with a U was up to 1.5 eV too narrow. We have tested no fluoride, whose gap may be several eV too narrow.", "r²SCAN+U can choose the wrong magnetic order, or give one to a crystal that really has none."], "caution": "Some of these results are doubtful; see the notes after them.", "structure": {"cell": {"a": 11.661, "b": 5.317, "c": 5.365, "beta": 113.18}, "sites": [["Ca", "4e", 0, 0.2459, 0.25], ["V", "4c", 0.25, 0.25, 0], ["F", "8f", 0.1093, 0.4477, 0.0289], ["F", "8f", 0.1443, 0.0331, 0.6425]], "relaxed_in": "r²SCAN+U (U = 1 eV on V)", "starting_structure": "a calculated one from the Alexandria database"}, "values": {"refractive_index_at_long_wavelengths": 1.52, "electronic_permittivity": 2.32, "refractive_index_at_589_nm": 1.53, "birefringence_at_long_wavelengths": 0.011, "birefringence_at_589_nm": 0.01, "abbe_number": 67, "onset_of_direct_absorption_at_1_per_μm_eV": 4.3, "onset_above_band_gap_eV": 0.72, "onset_of_direct_absorption_at_10_per_μm_eV": 9.19, "direct_absorption_at_589_nm_per_μm": 0, "efficiency_of_an_ideal_solar_cell_0.5_μm_thick_by_direct_absorption_percent": 0.0}, "ground_state": {"method": "r²SCAN+U", "program": "dft", "energy_above_hull_meV_per_atom": 70, "magnetic_order": "ferromagnetic", "kind_of_order_is_decided_in_this_method": false}, "notes_on_the_results": {"notes": ["Every transition is moved up by 1.10 eV, which makes the least direct gap 3.60 eV, as in HSE06. That is also its band gap, to within 0.02 eV.", "The transition across r²SCAN+U's least direct gap, at Γ, is forbidden or nearly so: its Kane energy 2|p|²/m is under 0.01 eV. No transition at that point up to 3.0 eV higher has a mean Kane energy of 1 eV.", "Direct absorption that is under 1 per μm, but can still matter in a thick piece, begins at the least direct gap of 3.60 eV.", "Some polarisation reaches 1 per μm at 4.24 eV, but from 4.81 to 5.13 eV none does, and only at 5.19 eV do they all. The first polarisation lies at 9° from c and the last nearly perpendicular to the bc plane, 78° apart. In between, the strongest absorption falls back to 0.40 per μm, at 4.91 eV.", "Up to 11 eV, the mean ε₂, smoothed by 0.1 eV, has peaks of 0.19 at 4.5 eV and 0.21 at 6.4 eV.", "A weaker band lies below the main absorption, and the onset at 1 per μm may be either's.", "The remaining notes are on the crystal's structure and ground state.", "The magnetic order is undecided, since the lowest states are too close to rank with confidence.", "The gap depends on the order: in r²SCAN+U and on the same k-points, another state, with opposed spins and no net moment, has a gap that is 0.17 eV wider."]}, "run_times": {"this_property": ["HSE06 single point with band energies (12 atoms, 48 k-points, bands at 3 k-points, spin-polarised): 25 s on 16 vCPUs (AMD EPYC).", "r²SCAN+U single point with independent-particle optics (12 atoms, 256 k-points, 109 bands, k·p interpolation between the k-points, spin-polarised): 40 s on 16 vCPUs (AMD EPYC).", "r²SCAN+U single point with independent-particle optics (12 atoms, 256 k-points, 1 k-point for the optics, 38 empty bands, spin-polarised): 36 s on 16 vCPUs (AMD EPYC).", "Together these used 27 vCPU-minutes."]}}